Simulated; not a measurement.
{"formula": "La5YS6", "space_group": "C2/m", "property": "electric field gradients and quadrupole couplings", "method": {"name": "r²SCAN", "program": "dft", "known_error": "In our tests on 74 crystals, 83 quadrupole couplings of various elements lay typically 10% from the measured ones, and within 25% four times in five, though small ones can be far off."}, "notes": ["The gradients are for atoms at rest. Vzz is the tensor's principal value of largest size. A coupling is the size of eQVzz/h, for the isotope's tabulated quadrupole moment Q (Stone, IAEA, INDC(NDS)-0833, 2021). A site's number counts its element's sites in the structure's order."], "caution": "Some of these results are doubtful; see the notes after them.", "structure": {"cell": {"a": 7.141, "b": 12.365, "c": 7.14, "beta": 109.51}, "sites": [["La", "2a", 0, 0, 0], ["La", "4g", 0, 0.3298, 0], ["La", "4h", 0, 0.1662, 0.5], ["Y", "2d", 0, 0.5, 0.5], ["S", "4i", 0.2607, 0, 0.745], ["S", "8j", 0.2408, 0.3392, 0.7409]], "relaxed_in": "r²SCAN", "starting_structure": "a calculated one from the Alexandria database"}, "values": {"sites": {"La1": {"Vzz_1e21_V_per_m2": 4.97, "asymmetry": 0.49, "Vzz_axis": "towards a neighbouring S", "isotope": "139La", "quadrupole_coupling_size_MHz": 24.7, "highest_NQR_line_MHz": 5.17}, "La2": {"Vzz_1e21_V_per_m2": -2.64, "asymmetry": 0.12, "Vzz_axis": "towards a neighbouring S", "isotope": "139La", "quadrupole_coupling_size_MHz": 13.2, "highest_NQR_line_MHz": 2.82}, "La3": {"Vzz_1e21_V_per_m2": 1.19, "asymmetry": 0.26, "Vzz_axis": "at 54° to its shortest bond (to S)", "isotope": "139La", "quadrupole_coupling_size_MHz": 5.94, "highest_NQR_line_MHz": 1.26}, "Y": {"Vzz_1e21_V_per_m2": 0.53, "asymmetry": 0.02}, "S1": {"Vzz_1e21_V_per_m2": 1.36, "asymmetry": 0.16, "isotope": "33S", "quadrupole_coupling_size_MHz": 2.28, "highest_NQR_line_MHz": 1.14}, "S2": {"Vzz_1e21_V_per_m2": 1.29, "asymmetry": 0.1, "isotope": "33S", "quadrupole_coupling_size_MHz": 2.16, "highest_NQR_line_MHz": 1.08}}}, "ground_state": {"method": "r²SCAN", "program": "dft", "energy_above_hull_meV_per_atom": 8, "magnetic_order": "none"}, "notes_on_the_results": {"notes": ["At Y, S1 and S2, a coarser mesh of k-points may change the gradient by up to a quarter, or by 0.04 × 10²¹ V/m² where it is small."]}, "run_times": {"this_property": ["r²SCAN single point with electric field gradients, 2 runs (12 atoms): 12 s (288 k-points) and 21 s (9×9×9 k-mesh) on 16 vCPUs (AMD EPYC)."]}}